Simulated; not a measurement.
{"formula": "C24H34CoN2O10", "space_group": "P-1", "property": "orbital make-up of the electronic states", "method": {"name": "r²SCAN+rVV10, with Löwdin's projections of the states", "program": "our DFT code", "known_error": "In our tests on 61 crystals, our DFT code and VASP agreed within 0.05 eV on a centre and 1 point on a share nine times in ten, but another choice of orbitals often changes a share by 10 to 60% of itself, and typically moves a centre by 0.1 eV, or by 0.3 for an early metal's d and 0.7 for a metal's p."}, "notes": ["Our DFT code projects the states on free atoms' orbitals, made orthogonal by Löwdin's method, and our own script averages over energy, so counts and shares are approximate.", "A shell's centre is the mean energy of the middle 80% of its filled states, over all its element's atoms, and its marks are the means around their 10% and 90% points. Its count includes its share of the bonds, so a formally empty shell has one too.", "Energies are from the valence-band top, and states are counted down to −12 eV. A shell may have gaps between its marks, so its centre is a mean and needn't be a level. Weight in a distant band can pull a mark far out, and the centre too.", "The shares of the highest filled and the lowest empty state are means over any states that are degenerate with them. Those within 0.3 eV can differ, since a flatter band nearby can outweigh that state.", "The rest of the states lies in shells that aren't named, such as most elements' outer s, or in no orbital, as between the atoms. Most metals' empty p shells aren't projected on, so their neighbours' counts and shares take in part of that weight.", "The remaining notes are on the crystal's structure and ground state.", "Without a U, the gap in r²SCAN+rVV10 of a compound with moments on an open d shell can be several times too narrow.", "r²SCAN+rVV10 can choose the wrong magnetic order, or give one to a crystal that really has none."], "caution": "Some of these results are doubtful; see the notes after them.", "structure": {"cell": {"a": 8.416, "b": 8.574, "c": 9.541, "alpha": 83.43, "beta": 63.4, "gamma": 75.63}, "sites": [["N", "2i", 0.0075, 0.1475, 0.1587], ["H", "2i", -0.0009, 0.2205, 0.8105], ["H", "2i", 0.0502, 0.4628, 0.7719], ["H", "2i", 0.089, 0.6423, 0.9343], ["H", "2i", 0.1025, 0.9528, 0.2697], ["H", "2i", 0.1869, 0.5125, 0.3696], ["H", "2i", 0.1559, 0.1124, 0.4367], ["H", "2i", 0.1471, 0.3633, 0.5177], ["H", "2i", 0.1882, 0.0914, 0.7206], ["H", "2i", 0.2954, 0.3676, 0.8962], ["H", "2i", 0.3262, 0.8277, 0.3105], ["H", "2i", 0.3521, 0.3263, 0.6148], ["H", "2i", 0.3951, 0.8247, 0.7671], ["H", "2i", 0.4126, 0.3662, 0.0894], ["H", "2i", 0.4297, 0.1674, 0.0479], ["H", "2i", 0.469, 0.1049, 0.7681], ["H", "2i", 0.4431, 0.6113, 0.4578], ["H", "2i", 0.4935, 0.4455, 0.8099], ["Co", "1a", 0, 0, 0], ["C", "2i", 0.0151, 0.592, 0.7576], ["C", "2i", 0.0361, 0.6915, 0.8496], ["C", "2i", 0.0559, 0.3405, 0.3485], ["C", "2i", 0.0716, 0.083, 0.2629], ["C", "2i", 0.0878, 0.4422, 0.4469], ["C", "2i", 0.0982, 0.1733, 0.3584], ["C", "2i", 0.3168, 0.7626, 0.0412], ["C", "2i", 0.4205, 0.8267, 0.5544], ["C", "2i", 0.4433, 0.3354, 0.8563], ["C", "2i", 0.4727, 0.7886, 0.2745], ["C", "2i", 0.4972, 0.2826, 0.5842], ["C", "2i", 0.4826, 0.2752, 0.9965], ["O", "2i", 0.1135, 0.1572, 0.8156], ["O", "2i", 0.2102, 0.6948, 0.1549], ["O", "2i", 0.2657, 0.8653, 0.9521], ["O", "2i", 0.3171, 0.9581, 0.5645], ["O", "2i", 0.4687, 0.7629, 0.6661]], "relaxed_in": "r²SCAN+rVV10", "starting_structure": "a measured one from the Crystallography Open Database"}, "values": {"filled_shells": {"N 2p": {"electrons_per_atom": 3.2, "centre_eV": -4.96, "lower_mark_eV": -8.4, "upper_mark_eV": -2.3}, "H 1s": {"electrons_per_atom": 0.6, "centre_eV": -6.22, "lower_mark_eV": -10.2, "upper_mark_eV": -3.4}, "Co 3d": {"electrons_per_atom": 7.2, "centre_eV": -1.68, "lower_mark_eV": -4.8, "upper_mark_eV": 0.0}, "C 2p": {"electrons_per_atom": 2.6, "centre_eV": -5.73, "lower_mark_eV": -9.1, "upper_mark_eV": -2.7}, "O 2p": {"electrons_per_atom": 4.7, "centre_eV": -4.91, "lower_mark_eV": -9.0, "upper_mark_eV": -2.1}}, "shares_within_0.3_eV_of_the_valence_band_top_percent": {"Co 3d": 90, "O 2p": 4, "C 2p": 2, "N 2p": 2, "the rest": 2}, "shares_within_0.3_eV_of_the_conduction_band_bottom_percent": {"Co 3d": 78, "C 2p": 15, "N 2p": 3, "O 2p": 2, "H 1s": 1, "the rest": 2}, "shares_of_the_highest_filled_state_percent": {"Co 3d": 92, "O 2p": 5, "C 2p": 1, "the rest": 1}, "shares_of_the_lowest_empty_state_percent": {"Co 3d": 75, "C 2p": 17, "N 2p": 3, "O 2p": 2, "H 1s": 1, "the rest": 2}, "other_spins_edge_below_the_valence_band_top_eV": 0.29, "other_spins_edge_above_the_conduction_band_bottom_eV": 0.74, "top_and_bottom_have_opposite_spins": false}, "ground_state": {"method": "r²SCAN+rVV10", "program": "our DFT code", "energy_above_hull_meV_per_atom": 116, "magnetic_order": "ferromagnetic", "kind_of_order_is_decided_in_this_method": false}, "notes_on_the_results": {"notes": ["What a shell has below the lowest energy that is counted, as in the 2s bands of N, O and F, is left out, so its count can be short. That limit may run through a band here, so the marks and centres of H 1s may depend on it.", "The remaining notes are on the crystal's structure and ground state.", "Its volume ends 8% smaller than in the measured structure from which it began. The calculation leaves out thermal and zero-point expansion.", "The magnetic order is undecided, since the lowest states are too close to rank with confidence. The spins lie 8.4 Å or more apart and hardly couple, so they would be paramagnetic at all but the lowest temperatures."]}, "run_times": {"this_property": ["Our DFT code, r²SCAN+rVV10 single point with density of states (71 atoms, 36 k-points, 392-point k-mesh for the density of states, spin-polarised): 6.2 min on 16 vCPUs (AMD EPYC)."]}}